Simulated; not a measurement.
{"material": "amorphous Y₀.₆Ge₀.₄O₁.₇ on GaN", "family": "amorphous insulators on GaN and silicon carbide", "design": {"channel": "GaN", "host": "Y", "guest": "Ge", "share": 0.4, "nitrogen": 0}, "what": "one periodic stack of amorphous Y₀.₆Ge₀.₄O₁.₇ and GaN(0001), with two interfaces", "formula": "Ga120Y24Ge16H18N120O77", "method": "Quenched from the melt with the learned potential PET-MAD, and partly relaxed in r²SCAN with the channel's inner planes held. The barriers use this stack's line-up, HSE06 edges for the channel, and dielectric-dependent PBE0 edges for the vibrating glass. The channel is two mirrored halves, whose backs are capped with hydrogen and face each other across a gap.", "check_against_measurements": {"summary": "Barriers for holes were compared with 18 photoemission values from three groups, mostly of simple oxides on GaN. A change of insulator within one group's values was 0.63 eV off, against 1.03 eV for predicting no change, but among the metal oxides alone it was hardly better than predicting no change. Barriers for electrons failed the same check (1.6 eV off, no better than no change), and oxynitrides, the interface's own dipole and the other properties are unchecked.", "properties": {"barrier for holes": {"bar": "missed, with an error in a change of 0.63 eV, where 0.5 was allowed and predicting no change gives 1.03", "least_change_taken_as_resolved": "0.65 eV"}}, "failed": {"barrier for electrons": "an error in a change of 1.63 eV, against a bar of 0.50 and 1.60 for predicting no change"}}, "known_limit": "Against 12 measured cases on GaN and SiC, ten of this method's conduction edges were within about 0.8 eV, as often high as low. MgO's was about 3 eV too low, and that of an oxide of Al and Ti 1.5 eV too high. So a change in the barrier for electrons between insulators was no better than predicting none.", "caveats": ["By our own rule, a cell is partly crystallised if its cations' strongest Bragg peak is over half a perfect crystal's. Glassy ones have 0.15 to 0.4 of it, and some lie between.", "The hybrid's gaps of these glasses can miss those of real films by about 2 eV either way. Silica's is 9.9 eV against a measured 8.9 (Afanas'ev and Stesmans, 2000), and MgO's barriers on GaN are 2.3 eV for holes and 0.1 for electrons, against a measured 1.2 and 2.8 (Supardan and colleagues, 2019)."], "quench_ps": 13.8, "partly_crystallised": false, "strongest_bragg_peak_of_the_cations": 0.218, "barriers_ev": {"electrons": 1.752, "holes": 0.856}, "r2scan_gap_at_one_k_point_ev": 2.242, "largest_force_left_ev_angstrom": 0.079, "structure_from_learned_potential": {"lattice_angstrom": [[9.567, 5.524, 0.0], [-9.567, 5.524, 0.0], [0.0, 0.0, 47.196]], "sites_fractional": [["Ga", 0.0003, 0.4953, 0.5921], ["Ga", 0.167, 0.8347, 0.5973], ["Ga", 0.001, 0.0007, 0.5968], ["Ga", 0.1641, 0.3284, 0.592], ["Ga", 0.3332, 0.666, 0.5907], ["Ga", 0.3324, 0.1615, 0.5935], ["Ga", 0.4983, 0.4959, 0.5925], ["Ga", 0.6659, 0.832, 0.5934], ["Ga", 0.4978, 0.0028, 0.5937], ["Ga", 0.6684, 0.3353, 0.5959], ["Ga", 0.8351, 0.6697, 0.5921], ["Ga", 0.8272, 0.1615, 0.599], ["N", 0.1661, 0.6684, 0.5811], ["N", 0.3296, 0.9949, 0.58], ["N", 0.1661, 0.1638, 0.5807], ["N", 0.3317, 0.4972, 0.5794], ["N", 0.5001, 0.835, 0.5807], ["N", 0.5007, 0.3306, 0.5812], ["N", 0.6651, 0.6652, 0.5799], ["N", 0.833, 0.9992, 0.5823], ["N", 0.6666, 0.1689, 0.5818], ["N", 0.8345, 0.5005, 0.5809], ["N", 0.0034, 0.8363, 0.5815], ["N", 0.994, 0.324, 0.5806], ["Ga", 0.1662, 0.668, 0.5394], ["Ga", 0.3324, 0.9987, 0.5393], ["Ga", 0.1662, 0.1655, 0.5394], ["Ga", 0.333, 0.4991, 0.5384], ["Ga", 0.5007, 0.8345, 0.539], ["Ga", 0.5004, 0.3324, 0.5395], ["Ga", 0.6665, 0.6669, 0.5389], ["Ga", 0.8342, 0.0012, 0.5405], ["Ga", 0.6677, 0.1675, 0.5403], ["Ga", 0.8329, 0.4995, 0.5393], ["Ga", 0.0018, 0.835, 0.54], ["Ga", 0.9982, 0.3307, 0.5395], ["N", 0.0, 0.5, 0.5259], ["N", 0.1667, 0.8333, 0.5259], ["N", 0.0, 0.0, 0.5259], ["N", 0.1667, 0.3333, 0.5259], ["N", 0.3333, 0.6667, 0.5259], ["N", 0.3333, 0.1667, 0.5259], ["N", 0.5, 0.5, 0.5259], ["N", 0.6667, 0.8333, 0.5259], ["N", 0.5, 0.0, 0.5259], ["N", 0.6667, 0.3333, 0.5259], ["N", 0.8333, 0.6667, 0.5259], ["N", 0.8333, 0.1667, 0.5259], ["Ga", 0.0, 0.5, 0.4844], ["Ga", 0.1667, 0.8333, 0.4844], ["Ga", 0.0, 0.0, 0.4844], ["Ga", 0.1667, 0.3333, 0.4844], ["Ga", 0.3333, 0.6667, 0.4844], ["Ga", 0.3333, 0.1667, 0.4844], ["Ga", 0.5, 0.5, 0.4844], ["Ga", 0.6667, 0.8333, 0.4844], ["Ga", 0.5, 0.0, 0.4844], ["Ga", 0.6667, 0.3333, 0.4844], ["Ga", 0.8333, 0.6667, 0.4844], ["Ga", 0.8333, 0.1667, 0.4844], ["N", 0.1667, 0.6667, 0.4709], ["N", 0.3333, 1.0, 0.4709], ["N", 0.1667, 0.1667, 0.4709], ["N", 0.3333, 0.5, 0.4709], ["N", 0.5, 0.8333, 0.4709], ["N", 0.5, 0.3333, 0.4709], ["N", 0.6667, 0.6667, 0.4709], ["N", 0.8333, 1.0, 0.4709], ["N", 0.6667, 0.1667, 0.4709], ["N", 0.8333, 0.5, 0.4709], ["N", 0.0, 0.8333, 0.4709], ["N", 1.0, 0.3333, 0.4709], ["Ga", 0.1667, 0.6667, 0.4294], ["Ga", 0.3333, 1.0, 0.4294], ["Ga", 0.1667, 0.1667, 0.4294], ["Ga", 0.3333, 0.5, 0.4294], ["Ga", 0.5, 0.8333, 0.4294], ["Ga", 0.5, 0.3333, 0.4294], ["Ga", 0.6667, 0.6667, 0.4294], ["Ga", 0.8333, 1.0, 0.4294], ["Ga", 0.6667, 0.1667, 0.4294], ["Ga", 0.8333, 0.5, 0.4294], ["Ga", 0.0, 0.8333, 0.4294], ["Ga", 1.0, 0.3333, 0.4294], ["N", 0.0, 0.5, 0.4158], ["N", 0.1667, 0.8333, 0.4158], ["N", 0.0, 0.0, 0.4158], ["N", 0.1667, 0.3333, 0.4158], ["N", 0.3333, 0.6667, 0.4158], ["N", 0.3333, 0.1667, 0.4158], ["N", 0.5, 0.5, 0.4158], ["N", 0.6667, 0.8333, 0.4158], ["N", 0.5, 0.0, 0.4158], ["N", 0.6667, 0.3333, 0.4158], ["N", 0.8333, 0.6667, 0.4158], ["N", 0.8333, 0.1667, 0.4158], ["Ga", 0.0, 0.5, 0.3744], ["Ga", 0.1667, 0.8333, 0.3744], ["Ga", 0.0, 0.0, 0.3744], ["Ga", 0.1667, 0.3333, 0.3744], ["Ga", 0.3333, 0.6667, 0.3744], ["Ga", 0.3333, 0.1667, 0.3744], ["Ga", 0.5, 0.5, 0.3744], ["Ga", 0.6667, 0.8333, 0.3744], ["Ga", 0.5, 0.0, 0.3744], ["Ga", 0.6667, 0.3333, 0.3744], ["Ga", 0.8333, 0.6667, 0.3744], ["Ga", 0.8333, 0.1667, 0.3744], ["N", 0.1667, 0.6667, 0.3608], ["N", 0.3333, 1.0, 0.3608], ["N", 0.1667, 0.1667, 0.3608], ["N", 0.3333, 0.5, 0.3608], ["N", 0.5, 0.8333, 0.3608], ["N", 0.5, 0.3333, 0.3608], ["N", 0.6667, 0.6667, 0.3608], ["N", 0.8333, 1.0, 0.3608], ["N", 0.6667, 0.1667, 0.3608], ["N", 0.8333, 0.5, 0.3608], ["N", 0.0, 0.8333, 0.3608], ["N", 1.0, 0.3333, 0.3608], ["H", 0.3333, 1.0, 0.3392], ["H", 0.1667, 0.1667, 0.3392], ["H", 0.3333, 0.5, 0.3392], ["H", 0.5, 0.8333, 0.3392], ["H", 0.6667, 0.6667, 0.3392], ["H", 0.6667, 0.1667, 0.3392], ["H", 0.8333, 0.5, 0.3392], ["H", 0.0, 0.8333, 0.3392], ["H", 1.0, 0.3333, 0.3392], ["Ga", 0.004, 0.4976, 0.0004], ["Ga", 0.1665, 0.8324, 0.9997], ["Ga", 0.9896, 0.9902, 0.9994], ["Ga", 0.1687, 0.3298, 0.999], ["Ga", 0.3337, 0.667, 0.9988], ["Ga", 0.3288, 0.1635, 0.0015], ["Ga", 0.5015, 0.4975, 0.9981], ["Ga", 0.6659, 0.8359, 0.0001], ["Ga", 0.503, 0.003, 0.0035], ["Ga", 0.6682, 0.331, 0.0033], ["Ga", 0.8398, 0.6635, 0.9996], ["Ga", 0.839, 0.1707, 0.9982], ["N", 0.1688, 0.6669, 0.0134], ["N", 0.3318, 0.998, 0.0138], ["N", 0.16, 0.1586, 0.0134], ["N", 0.3376, 0.5015, 0.0121], ["N", 0.4989, 0.8313, 0.0143], ["N", 0.4983, 0.3319, 0.0142], ["N", 0.6703, 0.6669, 0.0111], ["N", 0.8297, 0.0014, 0.0134], ["N", 0.6724, 0.167, 0.015], ["N", 0.8365, 0.4979, 0.014], ["N", 0.0002, 0.8298, 0.0142], ["N", 0.0037, 0.3333, 0.0137], ["Ga", 0.1674, 0.667, 0.0547], ["Ga", 0.3323, 0.9994, 0.0553], ["Ga", 0.1651, 0.1655, 0.0547], ["Ga", 0.3339, 0.5003, 0.0541], ["Ga", 0.4997, 0.8321, 0.0553], ["Ga", 0.4994, 0.3335, 0.0553], ["Ga", 0.6672, 0.6665, 0.0541], ["Ga", 0.8331, 0.0008, 0.0547], ["Ga", 0.6686, 0.1668, 0.0557], ["Ga", 0.8346, 0.5005, 0.0553], ["Ga", 0.0002, 0.8332, 0.055], ["Ga", 0.0004, 0.333, 0.0547], ["N", 0.0, 0.5, 0.0686], ["N", 0.1667, 0.8333, 0.0686], ["N", 0.0, 0.0, 0.0686], ["N", 0.1667, 0.3333, 0.0686], ["N", 0.3333, 0.6667, 0.0686], ["N", 0.3333, 0.1667, 0.0686], ["N", 0.5, 0.5, 0.0686], ["N", 0.6667, 0.8333, 0.0686], ["N", 0.5, 0.0, 0.0686], ["N", 0.6667, 0.3333, 0.0686], ["N", 0.8333, 0.6667, 0.0686], ["N", 0.8333, 0.1667, 0.0686], ["Ga", 0.0, 0.5, 0.1101], ["Ga", 0.1667, 0.8333, 0.1101], ["Ga", 0.0, 0.0, 0.1101], ["Ga", 0.1667, 0.3333, 0.1101], ["Ga", 0.3333, 0.6667, 0.1101], ["Ga", 0.3333, 0.1667, 0.1101], ["Ga", 0.5, 0.5, 0.1101], ["Ga", 0.6667, 0.8333, 0.1101], ["Ga", 0.5, 0.0, 0.1101], ["Ga", 0.6667, 0.3333, 0.1101], ["Ga", 0.8333, 0.6667, 0.1101], ["Ga", 0.8333, 0.1667, 0.1101], ["N", 0.1667, 0.6667, 0.1236], ["N", 0.3333, 1.0, 0.1236], ["N", 0.1667, 0.1667, 0.1236], ["N", 0.3333, 0.5, 0.1236], ["N", 0.5, 0.8333, 0.1236], ["N", 0.5, 0.3333, 0.1236], ["N", 0.6667, 0.6667, 0.1236], ["N", 0.8333, 1.0, 0.1236], ["N", 0.6667, 0.1667, 0.1236], ["N", 0.8333, 0.5, 0.1236], ["N", 0.0, 0.8333, 0.1236], ["N", 1.0, 0.3333, 0.1236], ["Ga", 0.1667, 0.6667, 0.1651], ["Ga", 0.3333, 1.0, 0.1651], ["Ga", 0.1667, 0.1667, 0.1651], ["Ga", 0.3333, 0.5, 0.1651], ["Ga", 0.5, 0.8333, 0.1651], ["Ga", 0.5, 0.3333, 0.1651], ["Ga", 0.6667, 0.6667, 0.1651], ["Ga", 0.8333, 1.0, 0.1651], ["Ga", 0.6667, 0.1667, 0.1651], ["Ga", 0.8333, 0.5, 0.1651], ["Ga", 0.0, 0.8333, 0.1651], ["Ga", 1.0, 0.3333, 0.1651], ["N", 0.0, 0.5, 0.1787], ["N", 0.1667, 0.8333, 0.1787], ["N", 0.0, 0.0, 0.1787], ["N", 0.1667, 0.3333, 0.1787], ["N", 0.3333, 0.6667, 0.1787], ["N", 0.3333, 0.1667, 0.1787], ["N", 0.5, 0.5, 0.1787], ["N", 0.6667, 0.8333, 0.1787], ["N", 0.5, 0.0, 0.1787], ["N", 0.6667, 0.3333, 0.1787], ["N", 0.8333, 0.6667, 0.1787], ["N", 0.8333, 0.1667, 0.1787], ["Ga", 0.0, 0.5, 0.2201], ["Ga", 0.1667, 0.8333, 0.2201], ["Ga", 0.0, 0.0, 0.2201], ["Ga", 0.1667, 0.3333, 0.2201], ["Ga", 0.3333, 0.6667, 0.2201], ["Ga", 0.3333, 0.1667, 0.2201], ["Ga", 0.5, 0.5, 0.2201], ["Ga", 0.6667, 0.8333, 0.2201], ["Ga", 0.5, 0.0, 0.2201], ["Ga", 0.6667, 0.3333, 0.2201], ["Ga", 0.8333, 0.6667, 0.2201], ["Ga", 0.8333, 0.1667, 0.2201], ["N", 0.1667, 0.6667, 0.2337], ["N", 0.3333, 1.0, 0.2337], ["N", 0.1667, 0.1667, 0.2337], ["N", 0.3333, 0.5, 0.2337], ["N", 0.5, 0.8333, 0.2337], ["N", 0.5, 0.3333, 0.2337], ["N", 0.6667, 0.6667, 0.2337], ["N", 0.8333, 1.0, 0.2337], ["N", 0.6667, 0.1667, 0.2337], ["N", 0.8333, 0.5, 0.2337], ["N", 0.0, 0.8333, 0.2337], ["N", 1.0, 0.3333, 0.2337], ["H", 0.3333, 1.0, 0.2553], ["H", 0.1667, 0.1667, 0.2553], ["H", 0.3333, 0.5, 0.2553], ["H", 0.5, 0.8333, 0.2553], ["H", 0.6667, 0.6667, 0.2553], ["H", 0.6667, 0.1667, 0.2553], ["H", 0.8333, 0.5, 0.2553], ["H", 0.0, 0.8333, 0.2553], ["H", 1.0, 0.3333, 0.2553], ["O", 0.7871, 0.4749, 0.874], ["Y", 0.5819, 0.9449, 0.6669], ["Y", 0.8212, 0.5885, 0.7201], ["Y", 0.0485, 0.619, 0.7696], ["Y", 0.8773, 0.8527, 0.6663], ["O", 0.8328, 0.6833, 0.6313], ["O", 0.9824, 0.786, 0.698], ["O", 0.2888, 0.8223, 0.857], ["O", 0.6751, 0.1583, 0.7516], ["O", 0.5, 0.5015, 0.632], ["O", 0.1748, 0.3376, 0.6323], ["Y", 0.132, 0.7128, 0.6856], ["O", 0.5834, 0.011, 0.8138], ["O", 0.3572, 0.8864, 0.6804], ["Y", 0.5581, 0.3754, 0.8771], ["Ge", 0.2705, 0.0871, 0.7851], ["Ge", 0.2053, 0.8492, 0.8279], ["O", 0.4767, 0.0015, 0.6324], ["O", 0.4874, 0.674, 0.6809], ["Y", 0.9919, 0.3035, 0.816], ["O", 0.0937, 0.187, 0.9084], ["O", 0.6359, 0.8291, 0.9596], ["O", 0.6945, 0.3705, 0.6354], ["O", 0.5269, 0.478, 0.9586], ["O", 0.0659, 0.1949, 0.8477], ["Ge", 0.4975, 0.6447, 0.6461], ["O", 0.3579, 0.2675, 0.789], ["O", 0.5216, 0.0075, 0.9647], ["O", 0.3447, 0.7013, 0.9593], ["O", 0.9842, 0.3691, 0.765], ["O", 0.0236, 0.5168, 0.9607], ["Y", 0.9653, 0.9842, 0.8277], ["O", 0.7616, 0.9452, 0.6876], ["Y", 0.0451, 0.9421, 0.7399], ["O", 0.8556, 0.291, 0.9021], ["O", 0.0312, 0.0419, 0.6962], ["O", 0.5527, 0.8085, 0.759], ["O", 0.7911, 0.2421, 0.8425], ["O", 0.6849, 0.5778, 0.6796], ["O", 0.9007, 0.5382, 0.6725], ["Ge", 0.0206, 0.6633, 0.9457], ["O", 0.2846, 0.0355, 0.7501], ["Y", 0.1887, 0.1779, 0.6636], ["Ge", 0.8654, 0.3741, 0.8698], ["Ge", 0.5201, 0.6423, 0.7575], ["O", 0.7919, 0.1442, 0.6368], ["O", 0.0251, 0.6447, 0.9097], ["O", 0.8531, 0.2015, 0.9594], ["Y", 0.925, 0.7151, 0.8779], ["O", 0.8083, 0.468, 0.7645], ["O", 0.3371, 0.1726, 0.9617], ["Y", 0.1505, 0.434, 0.7209], ["Y", 0.0542, 0.3547, 0.9316], ["O", 0.3648, 0.5268, 0.739], ["O", 0.5254, 0.5599, 0.7885], ["Ge", 0.1707, 0.4853, 0.6445], ["O", 0.6346, 0.8075, 0.633], ["O", 0.3338, 0.6344, 0.6311], ["O", 0.229, 0.9947, 0.9003], ["O", 0.7873, 0.8056, 0.8486], ["Ge", 0.8949, 0.0709, 0.709], ["Y", 0.3824, 0.4258, 0.8219], ["Ge", 0.4935, 0.851, 0.9483], ["Y", 0.6842, 0.1739, 0.9339], ["O", 0.9388, 0.9382, 0.9627], ["O", 0.1801, 0.8446, 0.6374], ["O", 0.5328, 0.1697, 0.8609], ["O", 0.0239, 0.4813, 0.6303], ["O", 0.4622, 0.6507, 0.8517], ["O", 0.1461, 0.8267, 0.9601], ["O", 0.8567, 0.6425, 0.9596], ["Y", 0.4762, 0.4767, 0.7046], ["O", 0.1294, 0.6248, 0.7278], ["O", 0.0889, 0.0134, 0.7873], ["O", 0.8809, 0.0168, 0.7438], ["O", 0.3211, 0.1359, 0.6317], ["O", 0.9606, 0.7375, 0.7542], ["O", 0.6596, 0.626, 0.8937], ["Y", 0.4707, 0.1202, 0.7175], ["O", 0.3194, 0.014, 0.8129], ["O", 0.3203, 0.0945, 0.6826], ["O", 0.5962, 0.5128, 0.8407], ["O", 0.0071, 0.0078, 0.6356], ["Ge", 0.4991, 0.3108, 0.9502], ["O", 0.8812, 0.0864, 0.8031], ["Y", 0.2429, 0.6013, 0.8524], ["O", 0.1723, 0.3246, 0.9614], ["Ge", 0.3338, 0.9971, 0.6526], ["O", 0.3384, 0.3201, 0.866], ["O", 0.531, 0.3307, 0.7281], ["O", 0.1809, 0.4399, 0.8878], ["Ge", 0.6248, 0.6671, 0.8585], ["O", 0.0531, 0.8419, 0.8406], ["Ge", 0.7651, 0.533, 0.6527], ["Y", 0.6979, 0.0016, 0.7773], ["O", 0.6281, 0.1347, 0.6874], ["O", 0.0127, 0.4744, 0.8491], ["O", 0.1551, 0.5234, 0.6788], ["Ge", 0.6131, 0.1646, 0.8285], ["O", 0.5271, 0.2562, 0.9169], ["O", 0.5314, 0.9327, 0.9148], ["O", 0.9537, 0.2442, 0.7008], ["O", 0.2618, 0.3502, 0.6927], ["Ge", 0.1717, 0.2809, 0.8778], ["Y", 0.1182, 0.0283, 0.932], ["Y", 0.765, 0.7545, 0.9368], ["O", 0.1734, 0.7078, 0.807], ["Ge", 0.8193, 0.3255, 0.7489], ["O", 0.6424, 0.6113, 0.738], ["Y", 0.3965, 0.9883, 0.8875], ["Y", 0.8249, 0.2991, 0.6706], ["O", 0.9313, 0.8544, 0.909], ["Y", 0.5846, 0.403, 0.7735], ["O", 0.613, 0.2846, 0.8055], ["O", 0.647, 0.3078, 0.9645], ["O", 0.2122, 0.4599, 0.8173], ["O", 0.8355, 0.3911, 0.7149]]}, "structure_after_r2scan": {"lattice_angstrom": [[9.567, 5.524, 0.0], [-9.567, 5.524, 0.0], [0.0, 0.0, 47.196]], "sites_fractional": [["Ga", 0.0003, 0.4963, 0.5922], ["Ga", 0.1676, 0.8359, 0.5974], ["Ga", 0.0014, 0.0017, 0.597], ["Ga", 0.1645, 0.3297, 0.5923], ["Ga", 0.3336, 0.6674, 0.5909], ["Ga", 0.3328, 0.1628, 0.5937], ["Ga", 0.4985, 0.4971, 0.5928], ["Ga", 0.6664, 0.833, 0.5935], ["Ga", 0.498, 0.0042, 0.5937], ["Ga", 0.6688, 0.3365, 0.5961], ["Ga", 0.8355, 0.6711, 0.5921], ["Ga", 0.8274, 0.1627, 0.5991], ["N", 0.1665, 0.6694, 0.5811], ["N", 0.3298, 0.9962, 0.58], ["N", 0.1666, 0.1652, 0.5808], ["N", 0.3321, 0.4985, 0.5795], ["N", 0.5005, 0.8362, 0.5807], ["N", 0.5012, 0.332, 0.5813], ["N", 0.6652, 0.6661, 0.58], ["N", 0.8333, 0.0001, 0.5823], ["N", 0.667, 0.1703, 0.5818], ["N", 0.8348, 0.5016, 0.5809], ["N", 0.0041, 0.8374, 0.5815], ["N", 0.9947, 0.3253, 0.5806], ["Ga", 0.1663, 0.6683, 0.5395], ["Ga", 0.3324, 0.9988, 0.5394], ["Ga", 0.1662, 0.1657, 0.5396], ["Ga", 0.3331, 0.4992, 0.5386], ["Ga", 0.5008, 0.8347, 0.5391], ["Ga", 0.5005, 0.3326, 0.5397], ["Ga", 0.6665, 0.667, 0.5389], ["Ga", 0.8343, 0.0013, 0.5406], ["Ga", 0.6678, 0.1678, 0.5403], ["Ga", 0.8329, 0.4996, 0.5394], ["Ga", 0.002, 0.8352, 0.5401], ["Ga", 0.9982, 0.3308, 0.5396], ["N", 0.0, 0.5, 0.5259], ["N", 0.1667, 0.8333, 0.5259], ["N", 0.0, 0.0, 0.5259], ["N", 0.1667, 0.3333, 0.5259], ["N", 0.3333, 0.6667, 0.5259], ["N", 0.3333, 0.1667, 0.5259], ["N", 0.5, 0.5, 0.5259], ["N", 0.6667, 0.8333, 0.5259], ["N", 0.5, 0.0, 0.5259], ["N", 0.6667, 0.3333, 0.5259], ["N", 0.8333, 0.6667, 0.5259], ["N", 0.8333, 0.1667, 0.5259], ["Ga", 0.0, 0.5, 0.4844], ["Ga", 0.1667, 0.8333, 0.4844], ["Ga", 0.0, 0.0, 0.4844], ["Ga", 0.1667, 0.3333, 0.4844], ["Ga", 0.3333, 0.6667, 0.4844], ["Ga", 0.3333, 0.1667, 0.4844], ["Ga", 0.5, 0.5, 0.4844], ["Ga", 0.6667, 0.8333, 0.4844], ["Ga", 0.5, 0.0, 0.4844], ["Ga", 0.6667, 0.3333, 0.4844], ["Ga", 0.8333, 0.6667, 0.4844], ["Ga", 0.8333, 0.1667, 0.4844], ["N", 0.1667, 0.6667, 0.4709], ["N", 0.3333, 1.0, 0.4709], ["N", 0.1667, 0.1667, 0.4709], ["N", 0.3333, 0.5, 0.4709], ["N", 0.5, 0.8333, 0.4709], ["N", 0.5, 0.3333, 0.4709], ["N", 0.6667, 0.6667, 0.4709], ["N", 0.8333, 1.0, 0.4709], ["N", 0.6667, 0.1667, 0.4709], ["N", 0.8333, 0.5, 0.4709], ["N", 0.0, 0.8333, 0.4709], ["N", 1.0, 0.3333, 0.4709], ["Ga", 0.1667, 0.6667, 0.4294], ["Ga", 0.3333, 1.0, 0.4294], ["Ga", 0.1667, 0.1667, 0.4294], ["Ga", 0.3333, 0.5, 0.4294], ["Ga", 0.5, 0.8333, 0.4294], ["Ga", 0.5, 0.3333, 0.4294], ["Ga", 0.6667, 0.6667, 0.4294], ["Ga", 0.8333, 1.0, 0.4294], ["Ga", 0.6667, 0.1667, 0.4294], ["Ga", 0.8333, 0.5, 0.4294], ["Ga", 0.0, 0.8333, 0.4294], ["Ga", 1.0, 0.3333, 0.4294], ["N", 0.0, 0.5, 0.4158], ["N", 0.1667, 0.8333, 0.4158], ["N", 0.0, 0.0, 0.4158], ["N", 0.1667, 0.3333, 0.4158], ["N", 0.3333, 0.6667, 0.4158], ["N", 0.3333, 0.1667, 0.4158], ["N", 0.5, 0.5, 0.4158], ["N", 0.6667, 0.8333, 0.4158], ["N", 0.5, 0.0, 0.4158], ["N", 0.6667, 0.3333, 0.4158], ["N", 0.8333, 0.6667, 0.4158], ["N", 0.8333, 0.1667, 0.4158], ["Ga", 0.0, 0.5, 0.3744], ["Ga", 0.1667, 0.8333, 0.3744], ["Ga", 0.0, 0.0, 0.3744], ["Ga", 0.1667, 0.3333, 0.3744], ["Ga", 0.3333, 0.6667, 0.3744], ["Ga", 0.3333, 0.1667, 0.3744], ["Ga", 0.5, 0.5, 0.3744], ["Ga", 0.6667, 0.8333, 0.3744], ["Ga", 0.5, 0.0, 0.3744], ["Ga", 0.6667, 0.3333, 0.3744], ["Ga", 0.8333, 0.6667, 0.3744], ["Ga", 0.8333, 0.1667, 0.3744], ["N", 0.1667, 0.6667, 0.3608], ["N", 0.3333, 1.0, 0.3608], ["N", 0.1667, 0.1667, 0.3608], ["N", 0.3333, 0.5, 0.3608], ["N", 0.5, 0.8333, 0.3608], ["N", 0.5, 0.3333, 0.3608], ["N", 0.6667, 0.6667, 0.3608], ["N", 0.8333, 1.0, 0.3608], ["N", 0.6667, 0.1667, 0.3608], ["N", 0.8333, 0.5, 0.3608], ["N", 0.0, 0.8333, 0.3608], ["N", 1.0, 0.3333, 0.3608], ["H", 0.3333, 1.0, 0.3392], ["H", 0.1667, 0.1667, 0.3392], ["H", 0.3333, 0.5, 0.3392], ["H", 0.5, 0.8333, 0.3392], ["H", 0.6667, 0.6667, 0.3392], ["H", 0.6667, 0.1667, 0.3392], ["H", 0.8333, 0.5, 0.3392], ["H", 0.0, 0.8333, 0.3392], ["H", 1.0, 0.3333, 0.3392], ["Ga", 0.0035, 0.4989, 0.0003], ["Ga", 0.1661, 0.8336, 0.9997], ["Ga", 0.9893, 0.9916, 0.9994], ["Ga", 0.1677, 0.3312, 0.999], ["Ga", 0.3333, 0.6685, 0.9988], ["Ga", 0.3286, 0.1649, 0.0014], ["Ga", 0.5013, 0.4987, 0.9983], ["Ga", 0.6655, 0.8373, 0.0001], ["Ga", 0.5028, 0.0045, 0.0035], ["Ga", 0.668, 0.3323, 0.0033], ["Ga", 0.8394, 0.6653, 0.9997], ["Ga", 0.8382, 0.1721, 0.9982], ["N", 0.1686, 0.668, 0.0134], ["N", 0.3317, 0.9994, 0.0138], ["N", 0.16, 0.1601, 0.0134], ["N", 0.3374, 0.5027, 0.0121], ["N", 0.4987, 0.8327, 0.0143], ["N", 0.4983, 0.3331, 0.0143], ["N", 0.67, 0.6683, 0.0113], ["N", 0.8294, 0.0028, 0.0135], ["N", 0.672, 0.1685, 0.015], ["N", 0.8362, 0.4995, 0.014], ["N", 1.0, 0.8311, 0.0143], ["N", 0.003, 0.3347, 0.0138], ["Ga", 0.1673, 0.6671, 0.0547], ["Ga", 0.3322, 0.9995, 0.0552], ["Ga", 0.1649, 0.1656, 0.0546], ["Ga", 0.3338, 0.5005, 0.054], ["Ga", 0.4996, 0.8323, 0.0553], ["Ga", 0.4993, 0.3336, 0.0553], ["Ga", 0.6672, 0.6668, 0.0541], ["Ga", 0.833, 0.0011, 0.0546], ["Ga", 0.6686, 0.167, 0.0557], ["Ga", 0.8346, 0.5006, 0.0552], ["Ga", 0.0002, 0.8334, 0.055], ["Ga", 0.0002, 0.3332, 0.0547], ["N", 0.0, 0.5, 0.0686], ["N", 0.1667, 0.8333, 0.0686], ["N", 0.0, 0.0, 0.0686], ["N", 0.1667, 0.3333, 0.0686], ["N", 0.3333, 0.6667, 0.0686], ["N", 0.3333, 0.1667, 0.0686], ["N", 0.5, 0.5, 0.0686], ["N", 0.6667, 0.8333, 0.0686], ["N", 0.5, 0.0, 0.0686], ["N", 0.6667, 0.3333, 0.0686], ["N", 0.8333, 0.6667, 0.0686], ["N", 0.8333, 0.1667, 0.0686], ["Ga", 0.0, 0.5, 0.1101], ["Ga", 0.1667, 0.8333, 0.1101], ["Ga", 0.0, 0.0, 0.1101], ["Ga", 0.1667, 0.3333, 0.1101], ["Ga", 0.3333, 0.6667, 0.1101], ["Ga", 0.3333, 0.1667, 0.1101], ["Ga", 0.5, 0.5, 0.1101], ["Ga", 0.6667, 0.8333, 0.1101], ["Ga", 0.5, 0.0, 0.1101], ["Ga", 0.6667, 0.3333, 0.1101], ["Ga", 0.8333, 0.6667, 0.1101], ["Ga", 0.8333, 0.1667, 0.1101], ["N", 0.1667, 0.6667, 0.1236], ["N", 0.3333, 1.0, 0.1236], ["N", 0.1667, 0.1667, 0.1236], ["N", 0.3333, 0.5, 0.1236], ["N", 0.5, 0.8333, 0.1236], ["N", 0.5, 0.3333, 0.1236], ["N", 0.6667, 0.6667, 0.1236], ["N", 0.8333, 1.0, 0.1236], ["N", 0.6667, 0.1667, 0.1236], ["N", 0.8333, 0.5, 0.1236], ["N", 0.0, 0.8333, 0.1236], ["N", 1.0, 0.3333, 0.1236], ["Ga", 0.1667, 0.6667, 0.1651], ["Ga", 0.3333, 1.0, 0.1651], ["Ga", 0.1667, 0.1667, 0.1651], ["Ga", 0.3333, 0.5, 0.1651], ["Ga", 0.5, 0.8333, 0.1651], ["Ga", 0.5, 0.3333, 0.1651], ["Ga", 0.6667, 0.6667, 0.1651], ["Ga", 0.8333, 1.0, 0.1651], ["Ga", 0.6667, 0.1667, 0.1651], ["Ga", 0.8333, 0.5, 0.1651], ["Ga", 0.0, 0.8333, 0.1651], ["Ga", 1.0, 0.3333, 0.1651], ["N", 0.0, 0.5, 0.1787], ["N", 0.1667, 0.8333, 0.1787], ["N", 0.0, 0.0, 0.1787], ["N", 0.1667, 0.3333, 0.1787], ["N", 0.3333, 0.6667, 0.1787], ["N", 0.3333, 0.1667, 0.1787], ["N", 0.5, 0.5, 0.1787], ["N", 0.6667, 0.8333, 0.1787], ["N", 0.5, 0.0, 0.1787], ["N", 0.6667, 0.3333, 0.1787], ["N", 0.8333, 0.6667, 0.1787], ["N", 0.8333, 0.1667, 0.1787], ["Ga", 0.0, 0.5, 0.2201], ["Ga", 0.1667, 0.8333, 0.2201], ["Ga", 0.0, 0.0, 0.2201], ["Ga", 0.1667, 0.3333, 0.2201], ["Ga", 0.3333, 0.6667, 0.2201], ["Ga", 0.3333, 0.1667, 0.2201], ["Ga", 0.5, 0.5, 0.2201], ["Ga", 0.6667, 0.8333, 0.2201], ["Ga", 0.5, 0.0, 0.2201], ["Ga", 0.6667, 0.3333, 0.2201], ["Ga", 0.8333, 0.6667, 0.2201], ["Ga", 0.8333, 0.1667, 0.2201], ["N", 0.1667, 0.6667, 0.2337], ["N", 0.3333, 1.0, 0.2337], ["N", 0.1667, 0.1667, 0.2337], ["N", 0.3333, 0.5, 0.2337], ["N", 0.5, 0.8333, 0.2337], ["N", 0.5, 0.3333, 0.2337], ["N", 0.6667, 0.6667, 0.2337], ["N", 0.8333, 1.0, 0.2337], ["N", 0.6667, 0.1667, 0.2337], ["N", 0.8333, 0.5, 0.2337], ["N", 0.0, 0.8333, 0.2337], ["N", 1.0, 0.3333, 0.2337], ["H", 0.3333, 1.0, 0.2553], ["H", 0.1667, 0.1667, 0.2553], ["H", 0.3333, 0.5, 0.2553], ["H", 0.5, 0.8333, 0.2553], ["H", 0.6667, 0.6667, 0.2553], ["H", 0.6667, 0.1667, 0.2553], ["H", 0.8333, 0.5, 0.2553], ["H", 0.0, 0.8333, 0.2553], ["H", 1.0, 0.3333, 0.2553], ["O", 0.7844, 0.4766, 0.8745], ["Y", 0.5872, 0.952, 0.6665], ["Y", 0.8246, 0.5924, 0.7202], ["Y", 0.0534, 0.6227, 0.7696], ["Y", 0.8802, 0.8542, 0.6665], ["O", 0.8347, 0.6867, 0.6311], ["O", 0.9872, 0.7902, 0.6983], ["O", 0.2876, 0.8271, 0.8575], ["O", 0.6765, 0.1645, 0.7517], ["O", 0.5003, 0.5043, 0.6323], ["O", 0.1757, 0.3398, 0.6325], ["Y", 0.1366, 0.7172, 0.6859], ["O", 0.582, 0.0156, 0.8129], ["O", 0.3618, 0.8897, 0.6801], ["Y", 0.5556, 0.3771, 0.8767], ["Ge", 0.2712, 0.0924, 0.7852], ["Ge", 0.2052, 0.8549, 0.8282], ["O", 0.4801, 0.007, 0.6323], ["O", 0.4879, 0.6748, 0.6812], ["Y", 0.9907, 0.3066, 0.8161], ["O", 0.0946, 0.1915, 0.9083], ["O", 0.6343, 0.8298, 0.9599], ["O", 0.6956, 0.3736, 0.6355], ["O", 0.5257, 0.479, 0.9589], ["O", 0.0629, 0.1971, 0.8477], ["Ge", 0.4984, 0.6479, 0.6463], ["O", 0.3574, 0.2728, 0.7888], ["O", 0.5218, 0.0093, 0.9648], ["O", 0.3441, 0.7037, 0.9595], ["O", 0.9852, 0.3731, 0.7654], ["O", 0.0219, 0.5185, 0.9608], ["Y", 0.9629, 0.9869, 0.8276], ["O", 0.7634, 0.9461, 0.6876], ["Y", 0.0492, 0.9452, 0.7398], ["O", 0.8548, 0.2937, 0.9021], ["O", 0.0336, 0.0441, 0.6962], ["O", 0.5521, 0.8111, 0.7591], ["O", 0.7895, 0.2448, 0.8425], ["O", 0.6887, 0.5825, 0.6795], ["O", 0.9041, 0.543, 0.6723], ["Ge", 0.0183, 0.665, 0.9458], ["O", 0.2882, 0.0411, 0.7503], ["Y", 0.1905, 0.1803, 0.6638], ["Ge", 0.8627, 0.3761, 0.8697], ["Ge", 0.5228, 0.6459, 0.7571], ["O", 0.7941, 0.1475, 0.637], ["O", 0.0229, 0.6479, 0.9098], ["O", 0.8503, 0.203, 0.9596], ["Y", 0.9228, 0.717, 0.8776], ["O", 0.81, 0.4728, 0.7644], ["O", 0.3358, 0.1745, 0.9618], ["Y", 0.1544, 0.4376, 0.7208], ["Y", 0.0537, 0.3579, 0.9311], ["O", 0.3679, 0.5281, 0.7387], ["O", 0.5283, 0.565, 0.7883], ["Ge", 0.1718, 0.4879, 0.6445], ["O", 0.6353, 0.8101, 0.633], ["O", 0.3346, 0.6373, 0.6313], ["O", 0.2295, 0.0003, 0.9006], ["O", 0.7868, 0.8084, 0.8492], ["Ge", 0.8969, 0.0726, 0.7089], ["Y", 0.3831, 0.4326, 0.8216], ["Ge", 0.4929, 0.8532, 0.9482], ["Y", 0.6837, 0.176, 0.9337], ["O", 0.9373, 0.9398, 0.9629], ["O", 0.1828, 0.8471, 0.6373], ["O", 0.532, 0.1723, 0.8609], ["O", 0.0243, 0.4827, 0.6303], ["O", 0.461, 0.655, 0.8521], ["O", 0.1441, 0.8278, 0.9603], ["O", 0.8547, 0.6445, 0.9598], ["Y", 0.4791, 0.4787, 0.7042], ["O", 0.1361, 0.6297, 0.7278], ["O", 0.0892, 0.0173, 0.7871], ["O", 0.8835, 0.02, 0.7438], ["O", 0.323, 0.1389, 0.6319], ["O", 0.9659, 0.7411, 0.7543], ["O", 0.6566, 0.6285, 0.8941], ["Y", 0.4741, 0.124, 0.7175], ["O", 0.3189, 0.0201, 0.8135], ["O", 0.3219, 0.0963, 0.6828], ["O", 0.5951, 0.5174, 0.8409], ["O", 0.0083, 0.0099, 0.6357], ["Ge", 0.4981, 0.3121, 0.95], ["O", 0.8793, 0.0894, 0.8033], ["Y", 0.2416, 0.6063, 0.8522], ["O", 0.168, 0.3264, 0.9615], ["Ge", 0.3362, 0.9999, 0.6526], ["O", 0.337, 0.3235, 0.8655], ["O", 0.5362, 0.3349, 0.7278], ["O", 0.1807, 0.4439, 0.8877], ["Ge", 0.6232, 0.6707, 0.8589], ["O", 0.053, 0.8471, 0.841], ["Ge", 0.7679, 0.5367, 0.6526], ["Y", 0.6978, 0.0058, 0.7769], ["O", 0.6338, 0.1396, 0.6878], ["O", 0.0113, 0.4783, 0.8495], ["O", 0.1546, 0.5245, 0.6788], ["Ge", 0.6115, 0.1677, 0.8283], ["O", 0.5263, 0.2585, 0.9167], ["O", 0.5295, 0.9339, 0.9148], ["O", 0.9567, 0.2461, 0.7007], ["O", 0.2646, 0.3532, 0.6925], ["Ge", 0.1709, 0.2847, 0.8774], ["Y", 0.1147, 0.0302, 0.9317], ["Y", 0.7616, 0.7542, 0.9364], ["O", 0.1728, 0.7129, 0.8075], ["Ge", 0.8218, 0.3308, 0.7489], ["O", 0.6452, 0.6155, 0.7376], ["Y", 0.3958, 0.993, 0.8879], ["Y", 0.831, 0.3048, 0.6709], ["O", 0.9298, 0.8551, 0.9092], ["Y", 0.5857, 0.4067, 0.7734], ["O", 0.612, 0.29, 0.8059], ["O", 0.645, 0.3081, 0.9646], ["O", 0.2106, 0.4637, 0.8176], ["O", 0.8428, 0.3971, 0.715]]}, "definitions": "The barrier for holes is the channel's valence edge less the insulator's, and that for electrons is the insulator's conduction edge less the channel's. By our own rule, the glass's valence edge passes over one filled level for every 20 anions, which in oxides usually puts it 0.2 to 0.7 eV under the highest, and with nitrogen can put it further. Its conduction edge passes over up to as many empty levels that are spread over fewer than ten atoms.", "run_times": ["r²SCAN and HSE06 on the channel's crystal (4 atoms): 11 s on 16 vCPUs (Intel Xeon).", "melt, quench and vibrations of the glass with PET-MAD, 6 runs (108 atoms): 858 to 2,234 s each on 4 vCPUs (AMD EPYC, Intel Xeon).", "r²SCAN relaxation of the glass in the DFT code, 6 runs (108 atoms): 226 to 385 s each on 16 vCPUs (AMD EPYC, Intel Xeon).", "levels of the glass in the DFT code, once with HSE06 and twice with dielectric-dependent PBE0, 6 runs (108 atoms): 315 to 548 s each on 16 vCPUs (AMD EPYC).", "melt and quench of the insulator on the channel with PET-MAD, 10 runs (285 atoms): 666 to 1,454 s each on 16 vCPUs (AMD EPYC, Intel Xeon).", "r²SCAN relaxation of the stack in the DFT code, 10 runs (375 atoms): 498 to 761 s each on 16 vCPUs (AMD EPYC, Intel Xeon)."]}